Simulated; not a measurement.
{"formula": "Hg2P3Cl", "space_group": "C2/c", "property": "point defect", "of": {"defect": "O on Cl's site"}, "method": {"name": "r²SCAN supercell at one k-point, searched from several starting structures in PBEsol, corrected for its size, and set against HSE06's band edges", "program": "VASP 6.6.1, with our DFT code for the band edges and the permittivity, and pydefect 0.10.1 for the correction", "known_error": "Twenty-four acceptors' levels were 0.26 eV from measured ones on average, and mostly too deep; formation energies were 0.5 eV off for Schottky and Frenkel pairs, nearly all in halides, and a like calculation of neutral oxygen vacancies was 0.8 eV off."}, "notes": ["Charges from +1 to −1 were calculated, in a supercell of 48 atoms whose images lie 10.2 Å apart. There, at one mean-value k-point, away from Γ, VASP relaxed ten defect structures with PBEsol, and then, with r²SCAN, the best at each charge that the defect held. A relaxation stops, often at its first step in the second functional, once it is predicted to gain under 4 meV more in the first or 8 meV in the second, and that gain is counted. One that runs out of steps may have up to 50 meV left. The size correction (after Kumagai and Oba) uses a static permittivity of 17 to 22 by axis.", "Cl₂ and O₂ are taken as no richer than at 1000 K and 1 bar, and all else is at 0 K.", "The remaining notes are on the crystal's structure and ground state.", "The gap in r²SCAN is typically 20 to 30% too narrow, by our tests."], "values": {"host_band_gap_eV": 1.74, "stable_charges": [1, -1], "transition_levels": [{"charges": "+1/-1", "above_valence_band_eV": 1.19, "below_conduction_band_eV": 0.55}], "formation_energy_with_fermi_level_at_valence_band_top_eV": {"+1": 0.11, "0": 1.8, "-1": 2.5}, "formation_energy_with_fermi_level_in_mid_gap_eV": 0.98, "growth_for_these_energies": {"favours_the_defect": "most", "chemical_potentials_from_elements_at_0_K_eV": {"O": -2.96, "Cl": -1.72}, "in_equilibrium_with": ["elemental Hg", "solid HgP₂ (structure by analogy)", "solid P₂O₅ from the Materials Project"]}, "capture_of_a_carrier": {"charge_before": 0, "captures": "electron", "zero_phonon_line_eV": 1.04, "relaxation_energy_eV": 0.34, "mean_phonon_energy_meV": 20, "huang_rhys_factor": null, "classical_barrier_to_nonradiative_capture_eV": 0.37, "emission_peak_if_radiative_eV": 0.7, "emission_width_at_300_K_eV": 0.32}}, "structure": {"cell": {"a": 7.902, "b": 8.888, "c": 7.697, "beta": 97.99}, "sites": [["Hg", "8f", 0.2238, 0.1352, 0.1673], ["P", "4e", 0, 0.306, 0.25], ["P", "8f", 0.117, 0.4426, 0.4736], ["Cl", "4e", 0, 0.8722, 0.25]], "relaxed_in": "r²SCAN", "starting_structure": "a calculated one from the Materials Project"}, "ground_state": {"method": "r²SCAN", "program": "our DFT code", "energy_above_hull_meV_per_atom": 0, "magnetic_order": "none"}, "notes_on_the_results": {"notes": ["Aligned by the mean electrostatic potential, HSE06's valence-band top lies 0.23 eV below r²SCAN's, and its conduction-band bottom 0.13 eV above r²SCAN's, whose gap is 1.39 eV with the supercell's settings. These values leave out spin–orbit coupling, which hardly changes the ground state's gap. Unless it is said below, a deep level stays put while those edges move, so its depth changes by that edge's shift.", "The level (+1/−1) takes more than one electron at once (negative U), and there the charge 0 lies 0.49 eV higher.", "At a charge of −1, it has 1 P at 1.50 Å and 1 Hg at 2.79 Å, where Cl had 6 Hg at 3.04 to 3.45 Å (of which 5 Hg are now 4.06 to 6.05 Å away), and lies 3.1 Å off the site, and one Hg atom has moved 2.7 Å towards the defect's site. At a charge of +1, it has 1 P at 1.51 Å and 1 Hg at 2.46 Å, where Cl had 6 Hg at 3.04 to 3.45 Å (of which 5 Hg are now 3.80 to 5.62 Å away), and lies 2.7 Å off the site.", "At a charge of 0 the defect can capture an electron from the conduction-band bottom, which frees 1.04 eV. The atoms then move, by 8.2 amu^½ Å in mass-weighted distance, and give 0.34 eV to phonons, so the emission peaks at 0.70 eV. Of that relaxation, 0.10 eV is the correction for the cell's size, mostly for the ions' polarisation beyond it. The motion and its forces are only those within the cell. By the forces that set off that motion, the phonons' mean energy is 20 meV, and so the Huang–Rhys factor is 17. That makes the band 0.19 eV wide at half its height in the cold, and 0.32 eV at 300 K. The two states' parabolas cross 0.37 eV up, which is the classical barrier to capture without light. Any error in HSE06's gap passes into these energies. This capture is at the level (0/−1), 0.70 eV above the valence-band top and 1.04 eV below the conduction-band bottom. That isn't among the levels above, since the state at a charge of 0 misses being stable by 0.49 eV where it comes nearest. In that state, with one unpaired electron and 56% of the atoms' spin on one P, it has 1 P at 1.50 Å and 1 Hg at 2.78 Å, where Cl had 6 Hg at 3.04 to 3.45 Å (of which 5 Hg are now 3.95 to 6.02 Å away), and lies 3.0 Å off the site, and one Hg atom has moved 2.8 Å towards the defect's site. Stiff modes rule the phonons' mean energy, and far softer ones the atoms' motion, so that Huang–Rhys factor can't be trusted. In our tests in GaN, this method's emission peaks were 0.15 to 0.9 eV too low.", "At a charge of −1 and +1 it has moved so far that it is really an interstitial beside a vacancy. Only the nearest neighbours are listed, so longer bonds may be left out."]}, "run_times": {"this_property": ["Our DFT code, r²SCAN single point (12 atoms, 36 k-points): 8 s on 4 vCPUs (AMD EPYC).", "Our DFT code, r²SCAN single point (12 atoms, 192 k-points): 7 s on 16 vCPUs (AMD EPYC).", "Our DFT code, HSE06 single point with band energies (12 atoms, 63 k-points, bands at 3 k-points): 2.4 min on 16 vCPUs (AMD EPYC).", "Our DFT code, r²SCAN single point with band energies (12 atoms, 75 k-points, bands at 4 k-points): 11 s on 4 vCPUs (AMD EPYC).", "Our DFT code, r²SCAN DFPT Γ-point phonons, permittivity and Born charges with their ground state (12 atoms, 60 k-points, further k-points of its own for the field's response): 69 s on 16 vCPUs (Intel Xeon).", "pydefect, finite-size charge corrections, 11 runs: 2 to 3 s each on 4 vCPUs, summing to 26 s.", "Its runs, timed or not, include those on the perfect crystal, and any on an element, but not those behind its hull of competing phases."]}}